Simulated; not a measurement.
{"title": "Diffusion of K through Ni₂Al₃, by Al vacancies", "series": ["Guests in Ni₂Al₃, on the Al site", "K in intermetallic compounds, on a host atom's site"], "method": "Plane-wave PAW DFT in our DFT code, in a neutral periodic cell of the ideal crystal, of fixed size, at 0 K, with no zero-point energy or spin–orbit coupling. The learned potentials PET-MAD-S 1.6 and PET-OMat-S 1.0 proposed starting structures, and give none of the values. r²SCAN relaxed them with quicker settings: a 2×2×2 k-mesh, a smearing of 0.2 eV, coarser grids, larger cores for a host's late metals, and plane waves that fade out around 390 eV. r²SCAN's energies are single points at those structures, on a 6×6×6 mesh (interpolated from a coarser one) with that cutoff at 510 eV and a search for lower electronic and magnetic states, and are extrapolated from a smearing of 0.1 eV to none. PBEsol, RPBE and optB86b-vdW gave single points on the coarse mesh, with spin only where r²SCAN has moments and with those structures stretched to each one's own lattice, and take r²SCAN's correction for the mesh.", "search": "As the barrier was high, each potential led a search of its own. In the one that is kept, the potential found 51 forms and tried 220 paths between them. Over both, r²SCAN made 59 relaxations, screened the saddles that could matter by single points, and made 34 climbing-image elastic bands, from bent starts. No saddle's vibrations were calculated. The search allows one vacancy, within 5.2 Å of the guest, and at most one host atom on a wrong site, so it leaves out clusters of vacancies. This is diffusion through the perfect lattice, while in a real film grain boundaries are often much faster.", "definitions": "The migration barrier is the highest saddle of the lowest path found on which the guest can travel without end, over the defect's lowest form. The pair has to travel as a whole, so the vacancy must also get round the guest, or leave it and come back. A binding energy is positive where the two attract. The activation energies are the highest saddle over the lone guest on its site, with and without the cost of making the vacancy, and hold at low temperature while few guests are paired. But where a vacancy costs less than the binding energy, most guests on these sites are paired in equilibrium, so the one with equilibrium vacancies counts from the pair, and equals the migration barrier. Clusters aren't allowed for. A guest that prefers another sort of site has to pay that difference too. A removed host atom goes to a reservoir at either of two limits. Each is where the host meets that pure element (face-centred cubic Ni; face-centred cubic Al) or, if that comes first, where the other element's vacancies cost nothing. Each method has its own limits, which are named as in r²SCAN. These are outer bounds, which ignore antisites, the host's other compounds and any that the guest would form. A relaxation volume is by how much the defect would swell the crystal at a fixed shape (which the bulk modulus also assumes), and directions are on the conventional cell's three axes.", "known_errors": "Against measurements, the main method's activation energies with equilibrium vacancies, taken at a pure element's chemical potential or midway between the two and not at these records' narrower limits, were 51% off on average (2.25 eV, and at worst 101% too high, for Mo in MoSi₂) for 10 cases in TiC, ZrC, NbC, NiAl, MoSi₂, TiSi₂, CoSi₂ and TiN, and 9 were too high. That misses our mark for the values. The other functionals erred alike. The cell's size and the search's limits explain a part. The rest, which wasn't tested, is probably that real samples are off stoichiometry, and diffuse by clusters of defects or along boundaries. So diffusion in a real film may be many decades faster. The barrier wasn't checked apart from the other terms. In tests, a final mesh 1.6 times as dense moved 9 barriers by 0.01 eV on average (0.4% of their size, and 0.03 eV at most), and 21 vacancies' formation energies by 0.03 eV on average (1.4% of their size, and 0.13 eV at most). Cells of twice the size moved 14 barriers by 0.09 eV on average (3.0% of their size, and 0.39 eV at most), and 12 vacancies' formation energies by 0.07 eV on average (2.3% of their size, and 0.29 eV at most). VASP in our DFT code's place moved 7 barriers by 0.01 eV on average (0.3% of their size, and 0.02 eV at most), and 4 vacancies' formation energies by 0.01 eV on average (0.3% of their size, and 0.02 eV at most). The search can miss a lower path or form. Of 53 routes that a test searched again, twice as hard and with other potentials, 4 ended with a saddle or a resting form over 0.1 eV lower, and 2 with one that much higher, by up to 23% of the barrier. Binding energies are less sure in proportion. The denser mesh moved 7 of them by 0.03 eV on average (9% of their size, and 0.06 eV at most), and the larger cells moved 10 by 0.04 eV (10%, and 0.14 eV at most).", "doubts": ["Some of these results are doubtful; see the notes after them."], "host": {"name": "Ni₂Al₃", "structure": "Ni₂Al₃ type", "space_group": "P-3m1 (164)", "r²SCAN lattice constants, Å": [4.005, 4.005, 4.869], "r²SCAN bulk modulus, GPa": 145, "supercell": "90 sites, at least 11.96 Å from their images", "formation energy, eV per atom": {"r²SCAN": -0.64, "PBEsol": -0.62, "RPBE": -0.6, "optB86b-vdW": -0.62}, "r²SCAN mean Bader charges, e": {"Ni": -2.75, "Al": 1.83}, "r²SCAN chemical potentials, in eV from the pure elements'": {"Ni-rich": {"Ni": 0.0, "Al": -1.06}, "Al-rich": {"Ni": -1.6, "Al": 0.0}}}, "values": {"migration barrier, eV": {"r²SCAN": 3.7, "PBEsol": 3.4, "RPBE": 3.26, "optB86b-vdW": 3.23}, "vacancy's formation energy, eV": {"against pure Al": {"r²SCAN": 3.22, "PBEsol": 3.15, "RPBE": 2.77, "optB86b-vdW": 2.96}, "Ni-rich": {"r²SCAN": 2.15, "PBEsol": 2.12, "RPBE": 1.78, "optB86b-vdW": 1.93}, "Al-rich": {"r²SCAN": 3.22, "PBEsol": 3.15, "RPBE": 2.77, "optB86b-vdW": 2.96}}, "activation energy with equilibrium vacancies, eV": {"Ni-rich": {"r²SCAN": 3.7, "PBEsol": 3.4, "RPBE": 3.26, "optB86b-vdW": 3.23}, "Al-rich": {"r²SCAN": 3.7, "PBEsol": 3.4, "RPBE": 3.26, "optB86b-vdW": 3.23}}, "binding energy of the lowest pair, eV": {"r²SCAN": 3.66, "PBEsol": 3.45, "RPBE": 3.37, "optB86b-vdW": 3.28}, "activation energy at a fixed concentration of vacancies, eV": {"r²SCAN": 0.04, "PBEsol": -0.05, "RPBE": -0.11, "optB86b-vdW": -0.06}, "directions": "That barrier is for travel within the (0 0 1) plane or any equivalent. A vacancy that goes further than 5.2 Å from the guest wasn't tried, and might open more directions at that barrier.", "migration barrier in all three dimensions (an upper bound), eV": {"r²SCAN": 4.37, "PBEsol": 4.04, "RPBE": 3.9, "optB86b-vdW": 3.92}, "agreement": "r²SCAN, PBEsol, RPBE and optB86b-vdW put the migration barrier from 3.23 to 3.70 eV, a spread of 13% of r²SCAN's value."}, "rates": {"about": "Each is log₁₀ of a rate in s⁻¹, as ν exp(−E/kT) with that functional's energy. ν is 5.9 THz, the frequency in a sine-shaped well of the limiting hop's r²SCAN height, length and mass. That leaves out the entropy and the number of equivalent hops, which can add two or more decades, and an error of 0.1 eV is 0.75 decades at 400 °C.", "one pair's passages over the highest saddle": {"100 °C": {"r²SCAN": -37.2, "PBEsol": -33.2, "RPBE": -31.2, "optB86b-vdW": -30.8}, "400 °C": {"r²SCAN": -14.9, "PBEsol": -12.7, "RPBE": -11.6, "optB86b-vdW": -11.4}, "800 °C": {"r²SCAN": -4.6, "PBEsol": -3.2, "RPBE": -2.5, "optB86b-vdW": -2.4}}}, "the lowest form, in r²SCAN": {"form": "The guest lies off the sites, 1.36 Å from the nearest. Empty or shared sites: Al (1.4 Å from the guest), Al (1.4 Å from the guest), Ni (2.1 Å from the guest), Ni (2.1 Å from the guest). An atom of Ni (3.5 Å from the guest) lies off the sites, 2.45 Å from an atom of Al. An atom of Ni (3.5 Å from the guest) lies off the sites, 2.45 Å from an atom of Al.", "guest's nearest atoms' distances, Å": {"Al": [3.28, 3.28, 3.28, 3.28, 3.28, 3.28, 3.28, 3.28, 4.18, 4.18, 4.21, 4.21, 4.21, 4.21, 4.22, 4.23], "Ni": [3.4, 3.4, 3.48, 3.48, 3.48, 3.48, 3.53, 3.53]}, "guest's moment, μB": 0.0, "relaxation volume, Å³": 2.3, "atoms around the guest (x y z from it, Å)": "Al 1.02 -3.03 0.72; Al 3.13 0.63 0.72; Al -3.14 -0.63 -0.72; Al -1.02 3.03 -0.72; Al 1.02 1.72 -2.60; Al -0.98 -1.75 -2.60; Al -1.03 -1.72 2.60; Al 0.98 1.75 2.60; Ni 1.03 -0.59 -3.18; Ni -1.03 0.60 3.18; Ni 2.99 0.54 -1.70; Ni 1.03 -2.85 -1.70; Ni -2.99 -0.53 1.70; Ni -1.04 2.86 1.70"}, "the highest saddle, in r²SCAN": {"on a hop in which": "an atom of Al moves 2.82 Å", "guest's nearest atoms' distances, Å": {"Al": [2.7, 2.75, 3.14, 3.22, 3.31, 3.5], "Ni": [2.8, 2.83, 2.91, 2.93]}, "guest's Bader charge, e": 0.59, "guest's Bader volume, Å³": 15.9, "guest's moment, μB": 0.0, "relaxation volume, Å³": 8.2, "atoms around the guest (x y z from it, Å)": "Al -2.28 1.04 1.00; Al 1.07 -2.43 0.69; Ni -1.43 1.51 -1.87; Ni 0.78 2.69 -0.42; Ni 2.72 -0.97 -0.38; Ni 0.74 -2.14 -1.86; Al 2.70 1.47 0.60; Al -1.31 -0.90 -2.80; Al 0.56 2.58 2.00"}, "path": {"about": "Energies here are r²SCAN's with the quicker settings, over form A, which is the lowest with the final ones. These hops can be repeated without end, and each round advances the guest by 3.47 Å along [1 -1 0] on average.", "forms": {"A": {"energy, eV": 0.0, "form": "The guest lies off the sites, 1.36 Å from the nearest. Empty or shared sites: Al (1.4 Å from the guest), Al (1.4 Å from the guest), Ni (2.1 Å from the guest), Ni (2.1 Å from the guest). An atom of Ni (3.5 Å from the guest) lies off the sites, 2.45 Å from an atom of Al. An atom of Ni (3.5 Å from the guest) lies off the sites, 2.45 Å from an atom of Al."}, "B": {"energy, eV": 1.43, "form": "The guest lies off the sites, 0.93 Å from the nearest. Empty or shared sites: Al (0.9 Å from the guest), Ni (1.5 Å from the guest). An atom of Ni (3.8 Å from the guest) stands on a site of Al."}, "C": {"energy, eV": 2.27, "form": "The guest lies off the sites, 0.86 Å from the nearest. Empty or shared sites: Al (0.9 Å from the guest), Ni (1.6 Å from the guest), Al (4.0 Å from the guest). An atom of Ni (5.3 Å from the guest) lies off the sites, 2.44 Å from an atom of Al."}, "D": {"energy, eV": 1.91, "form": "The guest lies off the sites, 1.06 Å from the nearest. Empty or shared sites: Al (1.1 Å from the guest), Ni (1.4 Å from the guest), Al (3.0 Å from the guest). An atom of Ni (4.9 Å from the guest) lies off the sites, 2.44 Å from an atom of Al."}, "E": {"energy, eV": 1.87, "form": "The guest lies off the sites, 0.94 Å from the nearest. Empty or shared sites: Al (0.9 Å from the guest), Ni (1.5 Å from the guest). An atom of Ni (3.2 Å from the guest) stands on a site of Al."}, "F": {"energy, eV": 2.59, "form": "The guest lies off the sites, 1.02 Å from the nearest. Empty or shared sites: Al (1.0 Å from the guest), Ni (1.5 Å from the guest), Al (2.0 Å from the guest), Al (3.4 Å from the guest). An atom of Al (2.8 Å from the guest) lies off the sites, 2.32 Å from an atom of Ni. An atom of Ni (2.8 Å from the guest) lies off the sites, 2.36 Å from an atom of Al."}, "G": {"energy, eV": 2.7, "form": "The guest lies off the sites, 1.01 Å from the nearest. Empty or shared sites: Al (1.0 Å from the guest), Ni (1.6 Å from the guest), Al (2.0 Å from the guest), Al (4.0 Å from the guest). An atom of Al (2.7 Å from the guest) lies off the sites, 2.32 Å from an atom of Ni. An atom of Ni (2.9 Å from the guest) lies off the sites, 2.38 Å from an atom of Al."}, "H": {"energy, eV": 2.3, "form": "The guest lies off the sites, 1.36 Å from the nearest. Empty or shared sites: Al (1.4 Å from the guest), Ni (1.4 Å from the guest), Al (1.9 Å from the guest), Al (2.5 Å from the guest). An atom of Al (2.7 Å from the guest) lies off the sites, 2.31 Å from an atom of Ni. An atom of Ni (3.1 Å from the guest) lies off the sites, 2.41 Å from an atom of Al."}, "I": {"energy, eV": 3.19, "form": "The guest lies off the sites, 1.57 Å from the nearest. Empty or shared sites: Al (1.6 Å from the guest), Ni (1.6 Å from the guest), Al (1.8 Å from the guest), Al (2.2 Å from the guest). An atom of Al (3.0 Å from the guest) lies off the sites, 2.51 Å from an atom of Al. An atom of Ni (3.7 Å from the guest) lies off the sites, 2.44 Å from an atom of Al."}, "J": {"energy, eV": 2.1, "form": "The guest lies off the sites, 1.47 Å from the nearest. Empty or shared sites: Al (1.5 Å from the guest), Al (1.6 Å from the guest), Ni (1.6 Å from the guest). An atom of Ni (4.0 Å from the guest) lies off the sites, 2.43 Å from an atom of Al."}, "K": {"energy, eV": 2.06, "form": "The guest lies off the sites, 1.35 Å from the nearest. Empty or shared sites: Al (1.3 Å from the guest), Al (1.6 Å from the guest), Ni (2.0 Å from the guest), Ni (2.0 Å from the guest). An atom of Ni (4.3 Å from the guest) lies off the sites, 2.44 Å from an atom of Al. An atom of Ni (4.3 Å from the guest) lies off the sites, 2.44 Å from an atom of Al."}}, "hops": [{"from": "B", "to": "C", "in which": "an atom of Ni moves 2.46 Å", "top, eV": 2.9}, {"from": "C", "to": "D", "in which": "an atom of Al moves 2.8 Å", "top, eV": 3.32}, {"from": "D", "to": "E", "in which": "an atom of Ni moves 2.23 Å", "top, eV": 2.25}, {"from": "E", "to": "F", "in which": "an atom of Ni moves 2.49 Å", "top, eV": 2.92}, {"from": "F", "to": "G", "in which": "an atom of Al moves 2.63 Å", "top, eV": 3.56}, {"from": "G", "to": "H", "in which": "an atom of Al moves 2.56 Å", "top, eV": 3.29}, {"from": "H", "to": "I", "in which": "an atom of Al moves 2.82 Å", "top, eV": 3.85}, {"from": "I", "to": "J", "in which": "an atom of Al moves 2.25 Å", "top, eV": 3.38}, {"from": "J", "to": "K", "in which": "an atom of Ni moves 2.73 Å", "top, eV": 3.49}, {"from": "K", "to": "J", "in which": "an atom of Ni moves 2.73 Å", "top, eV": 3.49}, {"from": "J", "to": "I", "in which": "an atom of Al moves 2.25 Å", "top, eV": 3.38}, {"from": "I", "to": "H", "in which": "an atom of Al moves 2.82 Å", "top, eV": 3.85}, {"from": "H", "to": "G", "in which": "an atom of Al moves 2.56 Å", "top, eV": 3.29}, {"from": "G", "to": "F", "in which": "an atom of Al moves 2.63 Å", "top, eV": 3.56}, {"from": "F", "to": "E", "in which": "an atom of Ni moves 2.49 Å", "top, eV": 2.92}, {"from": "E", "to": "D", "in which": "an atom of Ni moves 2.23 Å", "top, eV": 2.25}, {"from": "D", "to": "C", "in which": "an atom of Al moves 2.8 Å", "top, eV": 3.32}, {"from": "C", "to": "B", "in which": "an atom of Ni moves 2.46 Å", "top, eV": 2.9}]}, "notes_on_the_results": {"doubts": ["A host atom's hop limits the path, and atoms can take wrong sites well under its top. Cycles with two host atoms on wrong sites weren't tried, so the barrier is an upper bound.", "The host's atoms are arranged otherwise in the lowest pair than round the lone vacancy. The other methods take r²SCAN's choice for each, which may itself make their binding energies differ."]}, "run_times": ["r²SCAN relaxation of the perfect supercell, in our DFT code (90 atoms): 26 s on 16 vCPUs (AMD EPYC).", "r²SCAN single points at the full cutoff, on the fine mesh with a search for lower electronic states, and on the coarse mesh, in our DFT code, 9 runs (89 to 90 atoms): 25 to 41 s each on one H100.", "single points in PBEsol, RPBE, optB86b-vdW, in our DFT code, 4 runs (89 to 90 atoms): 9 to 25 s each on one H100.", "relaxations of a reference crystal or molecule in each functional, in our DFT code, 8 runs (1 to 5 atoms): 6 to 34 s each on 8 vCPUs (AMD EPYC, Intel Xeon).", "a search for forms and paths with the learned potential PET-MAD-S 1.6, which only proposes structures (89 atoms): 3,655 s on 8 vCPUs (AMD EPYC).", "a stretch of the search for the lowest path, which is many r²SCAN relaxations and elastic bands, in our DFT code, 2 runs (89 atoms): 202 to 234 s each on one H100.", "a search for forms and paths with the learned potential PET-OMat-S 1.0, which only proposes structures (89 atoms): 3,341 s on 8 vCPUs (AMD EPYC).", "a search for single sites' forms with the learned potential PET-MAD-S 1.6, which only proposes structures, 2 runs (89 to 90 atoms): 133 to 449 s each on 4 vCPUs (AMD EPYC).", "r²SCAN relaxations of one site, in our DFT code, 2 runs (89 to 90 atoms): 88 to 208 s each on 8 vCPUs (AMD EPYC, AMD EPYC 9755)."]}